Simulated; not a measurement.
{"formula": "CoFeBrCl4", "space_group": "C2/m", "property": "magnetic ground state among collinear orders", "method": {"name": "r²SCAN+U+rVV10 (U = 2.3 eV on Co and 2.5 eV on Fe)", "program": "dft", "known_error": "On oxides and halides with a U in our tests, it told rightly whether a magnet has a net moment or is an antiferromagnet in 158 of 184, missed measured ordered moments by 0.3 μB on average, and gave an order to 10 of 11 that really have none. Its competing phases and elements may have used any of our builds. Put on one zero, their energies agreed within 0.13 meV per atom in nine of ten, but about one magnetic run in fifty ended in another state."}, "notes": ["The moments are spins alone, and a site's is that within a sphere whose radius is about 0.4 of its atom's shortest bond.", "A label such as Cl1 counts that element's sites, in the structure's order.", "In our tests on five chlorides and bromides, the gap in r²SCAN with a U was up to 1.5 eV too narrow."], "caution": "Some of these results are doubtful; see the notes after them.", "structure": {"cell": {"a": 11.778, "b": 7.321, "c": 10.967, "beta": 122.14}, "sites": [["Co", "4i", 0.0825, 0, 0.1948], ["Fe", "4i", 0.3583, 0, 0.6264], ["Br", "4i", 0.161, 0, 0.0328], ["Cl", "4i", 0.1832, 0, 0.6386], ["Cl", "4i", 0.3104, 0, 0.3993], ["Cl", "8j", 0.0085, 0.2587, 0.266]], "relaxed_in": "r²SCAN+U+rVV10 (U = 2.3 eV on Co and 2.5 eV on Fe)", "starting_structure": "a calculated one from the Alexandria database"}, "values": {"magnetic_order": "antiferromagnetic", "kind_of_order_is_decided_in_this_method": true, "net_moment_μB_per_formula_unit": 0.0, "site_moments_μB": {"Co": [2.6, -2.6], "Fe": [3.82, -3.82], "Br": [0.07, -0.07], "Cl1": [0.2, -0.2], "Cl2": [0.09, -0.09], "Cl3": [0.09, -0.09]}, "list_of_orders": [{"order": "the ground state's order (spins opposed in none of the Co–Co pairs at 3.65 Å, all of the Co–Fe pairs at 4.04 Å and all of the Fe–Fe pairs at 5.36 Å)", "energy_meV_per_magnetic_atom": -51}, {"order": "spins opposed in all of the Co–Co pairs at 3.65 Å, all of the Co–Fe pairs at 4.04 Å and all of the Fe–Fe pairs at 5.36 Å", "energy_meV_per_magnetic_atom": -51}, {"order": "Co opposed to Fe (spins opposed in none of the Co–Co pairs at 3.65 Å, all of the Co–Fe pairs at 4.04 Å and none of the Fe–Fe pairs at 5.36 Å)", "energy_meV_per_magnetic_atom": -50}, {"order": "parallel spins", "energy_meV_per_magnetic_atom": 0}]}, "ground_state": {"method": "r²SCAN+U+rVV10", "program": "dft", "energy_above_hull_meV_per_atom": 109}, "notes_on_the_results": {"notes": ["By their coarse meshes of k-points, the list's energies can be several meV off.", "Started from a learned potential's guess instead, DFT relaxes the crystal into another form, with space group C2/m and 26.91 Å³ per atom, which is 20 meV per atom lower, and which the energy above the hull doesn't count. That form is antiferromagnetic, with moments of up to 3.85 μB within atomic spheres.", "Spins are parallel out to 3.63 Å, and opposed in all of the Co–Fe pairs at 4.03 Å and in all at 4.07 Å.", "This is the lowest state found from 32 collinear starts. The list's distances and energies, per Co or Fe atom, are from rougher runs with fewer k-points, on the structure relaxed from parallel spins. With the two compared states relaxed and with the full k-points, this state lies 53 meV per Co or Fe atom below parallel spins. The list leaves out further states, from −49 up.", "The electrons with a U may settle in several states, and this is the lowest that a search found in this cell."]}}